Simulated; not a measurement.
{"formula": "CoRh3Al4", "space_group": "P4/mmm", "property": "relaxed structure and formation energy", "method": {"name": "r²SCAN", "program": "dft", "known_error": "On magnetic metals in our tests, it missed measured formation enthalpies by 0.08 eV per atom and volumes by 2% on average. Its competing phases and elements may have used any of our builds. Put on one zero, their energies agreed within 0.13 meV per atom in nine of ten, but about one magnetic run in fifty ended in another state."}, "notes": ["A learned potential took the relaxation's first steps, and DFT finished it. No distortion of lower symmetry was looked for, except any that an order of spins or orbitals brings, so the crystal may be unstable against one.", "The hull is built from a list of measured and predicted phases of these elements, in the same method. Most of those were relaxed by a learned potential and then loosely by DFT, which in a few left the potential's cell as it was.", "In our tests the cohesive energies of 22 transition metals missed by 0.4 eV per atom on average, and a compound carries its elements' errors in proportion.", "The states at the Fermi level are averaged over about 0.1 eV.", "A label such as Rh1 counts that element's sites, in the structure's order.", "The formation energy is relative to ferromagnetic fcc Co (lower in r²SCAN than its usual form), fcc Rh and fcc Al.", "Our list of phases has no other structure of this formula, so none was compared.", "r²SCAN puts the magnetic metals Cr, Fe and Co too low in energy beside many of their compounds, so one that has been made can seem unstable, most of all where that element is among its competing phases. In our tests, the formation energies of CoSb, Co₂P, Zr₂Co, HfCo₂, FeGe, FeSi and Cr₃Si lay about 0.1 to 0.2 eV per atom above measured ones, but those of Pt's alloys with Cr or Fe (CrPt₃, FePt, FePt₃ and Fe₃Pt) lay about as far below.", "r²SCAN can give a metal moments that are too large, or that the real one lacks, and can choose the wrong order."], "caution": "Some of these results are doubtful; see the notes after them.", "values": {"formation_energy_eV_per_atom": -1.007, "energy_above_hull_meV_per_atom": 2, "cohesive_energy_eV_per_atom": 5.43, "band_gap_eV": 0.0, "states_at_fermi_level_per_eV_per_atom": 0.23, "unenhanced_sommerfeld_coefficient_mJ_per_K2_per_mol_of_atoms": 0.55, "density_g_per_cm3": 7.73, "volume_Å3_per_atom": 12.77, "magnetic_order": "ferromagnetic", "kind_of_order_is_decided_in_this_method": false, "net_moment_μB_per_formula_unit": 0.51, "dimensions_of_bonding": 3, "is_polar": false, "nearest_neighbours_Å": {"Co–Al": 2.48, "Rh–Al": 2.56}, "neighbours": {"Co": "8 Al at 2.48 Å and 2 Rh at 2.87 Å", "Rh1": "8 Al at 2.57 Å and 6 Rh (4 at 2.95 and 2 at 2.99 Å)", "Rh2": "8 Al (4 at 2.56 and 4 at 2.58 Å), 1 Co at 2.87 Å and 5 Rh (4 at 2.95 and 1 at 2.99 Å)", "Al1": "4 Co at 2.48 Å, 4 Rh at 2.58 Å and 6 Al (1 at 2.69, 4 at 2.95 and 1 at 3.00 Å)", "Al2": "8 Rh (4 at 2.56 and 4 at 2.57 Å) and 6 Al (4 at 2.95, 1 at 3.00 and 1 at 3.01 Å)"}, "shortest_distances_of_other_pairs_Å": {"Co–Co": 2.95}, "lowest_mixture_of_other_formulas": [{"formula": "RhAl", "space_group": "Pm-3m", "share_of_atoms": 0.75, "formation_energy_eV_per_atom": -1.167, "structure_is_from": "the Materials Project"}, {"formula": "CoAl", "space_group": "Pm-3m", "share_of_atoms": 0.25, "formation_energy_eV_per_atom": -0.537, "structure_is_from": "the Materials Project"}], "energy_above_that_mixture_meV_per_atom": 2}, "structure": {"cell": {"a": 2.954, "c": 11.708}, "sites": [["Co", "1a", 0, 0, 0], ["Rh", "1b", 0, 0, 0.5], ["Rh", "2g", 0, 0, 0.2449], ["Al", "2h", 0.5, 0.5, 0.1149], ["Al", "2h", 0.5, 0.5, 0.3714]], "relaxed_in": "r²SCAN", "before_relaxation": {"source": "a calculated one from the Alexandria database", "space_group": "P4/mmm", "cell": {"a": 2.972, "c": 11.842}, "sites": [["Co", "1a", 0, 0, 0], ["Rh", "1b", 0, 0, 0.5], ["Rh", "2g", 0, 0, 0.2447], ["Al", "2h", 0.5, 0.5, 0.1148], ["Al", "2h", 0.5, 0.5, 0.3716]]}}, "notes_on_the_results": {"notes": ["The relaxed crystal is itself among the listed phases, one from Alexandria.", "The magnetic order is undecided, since the lowest states are too close to rank with confidence.", "Its electrons could fill whole bands, but these overlap the next by at least 1.86 eV."]}, "run_times": {"relaxation_and_ground_state": ["The learned potential PET-OMat, first guess at the structure, which DFT may not use (8 atoms): 10 s on 4 vCPUs (AMD EPYC).", "r²SCAN single point, 12 runs: from 7 s (8 atoms, 288 k-points, light settings) to 29 s (16 atoms, 144 k-points, spin-polarised, light settings) on 4 vCPUs (AMD EPYC), summing to 3.5 min.", "r²SCAN single point, 6 runs (spin-polarised): from 18 s (16 atoms, 576 k-points) to 26 s (32 atoms, 108 k-points, light settings) on 16 vCPUs (AMD EPYC), summing to 2.1 min.", "r²SCAN relaxation, 2 runs (spin-polarised): 13 s (8 atoms, 392 k-points, 5 steps) and 16 s (16 atoms, 210 k-points, 6 steps) on 16 vCPUs (AMD EPYC).", "r²SCAN single point (16 atoms, 144 k-points, spin-polarised, light settings): 30 s on 4 vCPUs (AMD EPYC).", "r²SCAN single point with band energies (8 atoms, 1,152 k-points, bands at 207 k-points, spin-polarised): 17 s on 16 vCPUs (Intel Xeon).", "Together these used 63 vCPU-minutes."]}}